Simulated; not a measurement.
{"subject": "A step of wet etching: the B–N bond of B(OH)₂–NHB(NH₂)₂, attacked in water by water, with 3 further water molecules", "context": "The cluster is a free molecule that stands for one site of boron nitride, with no lattice to hold it. The etchant is met in rinses and every aqueous bath. Clusters and etchants are crossed systematically, so this needn't be a workable etch, and one step's rate isn't a film's etch rate.", "cluster_smiles": "NB(N)[NH:2][B:1](O)O", "etchant_smiles": "[OH2:3]", "numbered_atoms": "1 is the centre, 2 leaves it, and 3 or an atom like it attacks. Protons on N, O, S and halogens are free to move, so the names are of the starting forms.", "total_charge": 0, "method": {"search": "A learned potential (OrbMol-v2), with a correction for the solvent that we fitted to DFT, searched at random for the complexes, intermediates and saddles, with protons passing directly or by way of the other molecules. It kept only paths on which the named etchant breaks the named bond, though a water may bind the centre too, and which leave the cluster's other bonds whole. So an attack by another of the molecules, on another bond or on a capping group may be faster. Most of that search ran on a quicker network that we taught to copy the potential, which then refined the lowest. All structures are closed shells, so no path by way of radicals, or of the solid's own electrons and holes, was searched.", "structures_and_vibrations": "B3LYP-D4 in PySCF, in a C-PCM continuum of water with SMD's radii (but at least 2 Å for metals), then converged the lowest candidates, followed each saddle downhill to both its ends by relaxations in short steps, and gave the vibrations, by differences of its forces. Its basis is def2-SVP on H to F, and def2-TZVP on heavier atoms without the main groups' f functions, with diffuse functions on N, chalcogens and halogens. Every structure, vibration and energy here is from DFT or beyond. ", "energies": "Final energies are single points by PySCF, in the def2-TZVPD basis with density fitting, in SMD's continuum of water at 25 °C, with SMD18's radii for Br and I and at least 2 Å for each metal. Elements past Kr have def2's scalar-relativistic core potentials, and there is no other relativity, no spin–orbit coupling and no counterpoise correction. The second continuum is C-PCM, with 1.2 times the van der Waals radii (1.32 Å for H, and at least 2.4 Å for metals) and no surface tensions. The values in a vacuum are on the same structures. There most ions with two or more negative charges don't bind their last electrons, which only the basis holds in. CCSD(T) is a composite estimate of its basis limit in a vacuum, with ωB97M-V's solvation energy added: Hartree–Fock in quadruple zeta, MP2's correlation extrapolated from triple and quadruple zeta (both by PySCF), and Psi4's DLPNO-CCSD(T) less its local MP2 in triple zeta, with its normal cut-offs, but for a tight one on pairs and looser ones on triples. The bases are jun-cc-pV(n+d)Z for H, B to F and Al to Cl, cc-pwCVnZ for the d block, and aug-cc-pwCVnZ less its highest diffuse shell for the heavier p block, with core potentials from Cu on. The d block's outer cores and the heavier p block's d shells are correlated, and other cores are frozen. On 14 small reactions of ours, the local approximation was 0.014 eV (0.6% of their mean size) from canonical CCSD(T) on average, and at most 0.04 eV (3%), and bound every complex a little too weakly.", "charges_and_bond_orders": "Charges, Wiberg's bond orders (both in intrinsic atomic orbitals) and frontier levels are ωB97M-V's in SMD. Atoms are numbered by their lines in that point's own structure, and angles are in degrees.", "free_energies": "A free energy adds to each method's energy the zero-point and thermal terms of a rigid rotor and harmonic oscillator, with Grimme's free-rotor entropy for soft modes, at 1 mol/L. Each state is the lowest arrangement that was found for it, with no symmetry number or entropy of conformers, so values are for one bond. Changes of conformer and of hydrogen bonds, the moves of protons away from an intermediate's centre or within the reactants' and products' complexes, and a metal's uptake of water are all taken to be fast.", "barriers_and_rates": "The barrier is the largest rise in free energy along the path, from the separate reactants, their complex, or any intermediate that is reached before that rise's top. B3LYP-D4, with estimated thermal terms, judges which minima off the path are so reached. But where such a minimum seemed deep enough to raise the barrier, and its way in lay within about 30 kJ/mol of that top, ωB97M-V at 25 °C settles it for all methods. Every method's barrier is along the path that is lowest by ωB97M-V, which needn't be its own lowest. Rates are Eyring's, with no tunnelling or recrossing. The continuum is that of pure water at 25 °C at every temperature, which is a rough stand-in for a hot or concentrated bath, and its own entropy is counted in the energy. Bringing molecules together costs a gas's entropy here, so a barrier from the separate reactants probably grows too fast with temperature, by roughly 15 kJ/mol in 100 K, and these rates give no reliable activation energy."}, "known_errors": "These calculations missed their check against measurements, in every method. On 31 measured rates of molecules in water, ωB97M-V's barriers are 13 kJ/mol (17%) off on average, which is over a hundredfold in rate. It orders 49 of 53 clearly different pairs of molecules' rates rightly, but its differences are about as far off as the measured ones are large. Against 19 etch rates of Si, Ge and their compounds, each taken as one site's barrier, it's 27 kJ/mol (30%) off, and orders only 16 of 21 clear pairs rightly, so it doesn't predict selectivities. Its 22 activation energies are 30 kJ/mol (51%) too low on average. No molecule tested an oxidation, fluoride's attack on Si, or any bond of Si or Ge but Si–O, and nothing tested HfO₂, ZrO₂, a low-k film or any III–V compound but AlN. In our own tests, three new searches in place of the one, with an earlier and less thorough way of following them up, moved 102 barriers by 4 kJ/mol (6%) on average, 13 of them by over 10, and by at most 26. Converging and vibrating the structures again in a triple-zeta basis on every atom moved 21 smaller cases' barriers by 1.2 kJ/mol (1.4%) on average, and by at most 4. The forces leave out the grid's response. Adding it, on a finer grid, moved 34 structures' free energies by 0.3 kJ/mol on average (0.4% of a typical barrier), and by at most 3.", "separate_reactants": {"about": "The zero of every level is the cluster alone at 1 mol/L, and the etchant together with its waters at 13.8 mol/L, which is pure water's 55.3 shared among such clusters, each in the continuum.", "cluster": {"centre": "B5", "centre's_charge": 0.92, "centre's_neighbours": [{"atoms": "B5–N4", "group": "NH(B), which leaves", "length_ang": 1.423, "bond_order": 1.03, "charge": -0.88, "hydrogen_bonds_accepted": 0}, {"atoms": "B5–O6", "group": "OH", "length_ang": 1.383, "bond_order": 0.98, "charge": -0.74, "hydrogen_bonds_accepted": 0, "angle_from_the_leaving_atom": 121}, {"atoms": "B5–O7", "group": "OH", "length_ang": 1.385, "bond_order": 0.99, "charge": -0.75, "hydrogen_bonds_accepted": 0, "angle_from_the_leaving_atom": 123}], "highest_filled_eV": -9.137, "lowest_empty_eV": 0.571}, "etchant_with_its_waters": {"molecules": "4 H₂O", "highest_filled_eV": -11.552}}, "mechanism": "associative: the centre takes a new group, and the bond breaks afterwards", "lowest_path_found": [{"point": "the reactants' complex", "molecules": "B₂H₇N₃O₂ + 4 H₂O", "free_energy_at_25_C_kJ_per_mol": {"ωB97M-V": 21.5, "PBE0-D3(BJ)": 17.0, "r²SCAN-D4": 14.7, "LC-ωPBE-D3(BJ)": 24.2, "CCSD(T)": 25.5, "ωB97M-V in C-PCM": 26.3}, "energy_without_thermal_terms_by_ωB97M-V_kJ_per_mol": -37.7, "centre": "B5", "centre's_charge": 0.91, "centre's_neighbours": [{"atoms": "B5–N4", "group": "NH(B), which leaves", "length_ang": 1.424, "bond_order": 1.02, "charge": -0.86, "hydrogen_bonds_accepted": 0}, {"atoms": "B5–O6", "group": "OH", "length_ang": 1.38, "bond_order": 1.01, "charge": -0.74, "hydrogen_bonds_accepted": 0, "angle_from_the_leaving_atom": 123}, {"atoms": "B5–O7", "group": "OH", "length_ang": 1.385, "bond_order": 0.96, "charge": -0.72, "hydrogen_bonds_accepted": 1, "angle_from_the_leaving_atom": 120}]}, {"point": "saddle 1", "what": "Between the two ends of its descents, B5–O8 forms.", "unstable_mode_per_cm": "195i", "that_mode_mostly_changes": ["B5–O8"], "free_energy_at_25_C_kJ_per_mol": {"ωB97M-V": 58.4, "PBE0-D3(BJ)": 57.7, "r²SCAN-D4": 53.6, "LC-ωPBE-D3(BJ)": 60.1, "CCSD(T)": 64.5, "ωB97M-V in C-PCM": 59.2}, "energy_without_thermal_terms_by_ωB97M-V_kJ_per_mol": 5.9, "note": "By ωB97M-V, with the thermal terms, it lies under a neighbouring minimum, and so is no barrier from that side.", "centre": "B5", "centre's_charge": 0.85, "centre's_neighbours": [{"atoms": "B5–N4", "group": "NH(B), which leaves", "length_ang": 1.464, "bond_order": 0.92, "charge": -0.86, "hydrogen_bonds_accepted": 0}, {"atoms": "B5–O6", "group": "OH", "length_ang": 1.433, "bond_order": 0.87, "charge": -0.74, "hydrogen_bonds_accepted": 1, "angle_from_the_leaving_atom": 113}, {"atoms": "B5–O7", "group": "OH", "length_ang": 1.419, "bond_order": 0.91, "charge": -0.77, "hydrogen_bonds_accepted": 0, "angle_from_the_leaving_atom": 116}, {"atoms": "B5–O8", "group": "OH₂", "length_ang": 1.873, "bond_order": 0.35, "charge": -0.69, "hydrogen_bonds_accepted": 0, "angle_from_the_leaving_atom": 106}]}, {"point": "intermediate 1", "what": "an adduct", "molecules": "B₂H₉N₃O₃ + 3 H₂O", "free_energy_at_25_C_kJ_per_mol": {"ωB97M-V": 61.4, "PBE0-D3(BJ)": 58.2, "r²SCAN-D4": 54.7, "LC-ωPBE-D3(BJ)": 60.3, "CCSD(T)": 67.5, "ωB97M-V in C-PCM": 66.1}, "energy_without_thermal_terms_by_ωB97M-V_kJ_per_mol": 3.5, "centre": "B5", "centre's_charge": 0.85, "centre's_neighbours": [{"atoms": "B5–N4", "group": "NH(B), which leaves", "length_ang": 1.488, "bond_order": 0.86, "charge": -0.86, "hydrogen_bonds_accepted": 0}, {"atoms": "B5–O6", "group": "OH", "length_ang": 1.439, "bond_order": 0.86, "charge": -0.79, "hydrogen_bonds_accepted": 0, "angle_from_the_leaving_atom": 114}, {"atoms": "B5–O7", "group": "OH", "length_ang": 1.441, "bond_order": 0.87, "charge": -0.8, "hydrogen_bonds_accepted": 0, "angle_from_the_leaving_atom": 111}, {"atoms": "B5–O10", "group": "OH₂", "length_ang": 1.708, "bond_order": 0.46, "charge": -0.66, "hydrogen_bonds_accepted": 0, "angle_from_the_leaving_atom": 108}]}, {"point": "saddle 2", "what": "Between the two ends of its descents, H19 moves from O8 to N4, H23 moves from O10 to O8 and H24 moves from O11 to O10.", "unstable_mode_per_cm": "833i", "that_mode_mostly_changes": ["O8–H23", "O10–H23", "N4–H19"], "free_energy_at_25_C_kJ_per_mol": {"ωB97M-V": 90.8, "PBE0-D3(BJ)": 77.6, "r²SCAN-D4": 69.0, "LC-ωPBE-D3(BJ)": 81.9, "CCSD(T)": 101.3, "ωB97M-V in C-PCM": 96.0}, "energy_without_thermal_terms_by_ωB97M-V_kJ_per_mol": 45.7, "centre": "B5", "centre's_charge": 0.85, "centre's_neighbours": [{"atoms": "B5–N4", "group": "NH(B), which leaves", "length_ang": 1.557, "bond_order": 0.73, "charge": -0.86, "hydrogen_bonds_accepted": 1}, {"atoms": "B5–O6", "group": "OH", "length_ang": 1.474, "bond_order": 0.82, "charge": -0.82, "hydrogen_bonds_accepted": 0, "angle_from_the_leaving_atom": 113}, {"atoms": "B5–O7", "group": "OH", "length_ang": 1.483, "bond_order": 0.77, "charge": -0.77, "hydrogen_bonds_accepted": 1, "angle_from_the_leaving_atom": 111}, {"atoms": "B5–O11", "group": "OH", "length_ang": 1.496, "bond_order": 0.73, "charge": -0.75, "hydrogen_bonds_accepted": 1, "angle_from_the_leaving_atom": 107}], "other_changing_bonds": [{"atoms": "N4–H19", "length_ang": 1.482, "bond_order": 0.26}, {"atoms": "O8–H19", "length_ang": 1.099, "bond_order": 0.56}, {"atoms": "O8–H23", "length_ang": 1.255, "bond_order": 0.38}, {"atoms": "O10–H23", "length_ang": 1.17, "bond_order": 0.46}, {"atoms": "O10–H24", "length_ang": 1.027, "bond_order": 0.66}, {"atoms": "O11–H24", "length_ang": 1.555, "bond_order": 0.17}]}, {"point": "intermediate 2", "what": "an adduct", "molecules": "B₂H₉N₃O₃ + 3 H₂O", "free_energy_at_25_C_kJ_per_mol": {"ωB97M-V": 11.9, "PBE0-D3(BJ)": 11.0, "r²SCAN-D4": 8.7, "LC-ωPBE-D3(BJ)": 7.6, "CCSD(T)": 16.1, "ωB97M-V in C-PCM": 19.9}, "energy_without_thermal_terms_by_ωB97M-V_kJ_per_mol": -44.6, "centre": "B5", "centre's_charge": 0.88, "centre's_neighbours": [{"atoms": "B5–N4", "group": "NH₂(B), which leaves", "length_ang": 1.637, "bond_order": 0.58, "charge": -0.73, "hydrogen_bonds_accepted": 0}, {"atoms": "B5–O6", "group": "OH", "length_ang": 1.45, "bond_order": 0.85, "charge": -0.8, "hydrogen_bonds_accepted": 0, "angle_from_the_leaving_atom": 109}, {"atoms": "B5–O7", "group": "OH", "length_ang": 1.464, "bond_order": 0.81, "charge": -0.77, "hydrogen_bonds_accepted": 1, "angle_from_the_leaving_atom": 103}, {"atoms": "B5–O8", "group": "OH", "length_ang": 1.459, "bond_order": 0.8, "charge": -0.76, "hydrogen_bonds_accepted": 1, "angle_from_the_leaving_atom": 110}]}, {"point": "saddle 3", "what": "Between the two ends of its descents, B5–N4 breaks.", "unstable_mode_per_cm": "273i", "that_mode_mostly_changes": ["N4–B5"], "free_energy_at_25_C_kJ_per_mol": {"ωB97M-V": 22.9, "PBE0-D3(BJ)": 22.8, "r²SCAN-D4": 17.0, "LC-ωPBE-D3(BJ)": 25.4, "CCSD(T)": 28.8, "ωB97M-V in C-PCM": 29.4}, "energy_without_thermal_terms_by_ωB97M-V_kJ_per_mol": -31.3, "centre": "B5", "centre's_charge": 0.91, "centre's_neighbours": [{"atoms": "B5–N4", "group": "NH₂(B), which leaves", "length_ang": 2.074, "bond_order": 0.27, "charge": -0.79, "hydrogen_bonds_accepted": 0}, {"atoms": "B5–O6", "group": "OH", "length_ang": 1.41, "bond_order": 0.91, "charge": -0.78, "hydrogen_bonds_accepted": 0, "angle_from_the_leaving_atom": 99}, {"atoms": "B5–O7", "group": "OH", "length_ang": 1.4, "bond_order": 0.94, "charge": -0.78, "hydrogen_bonds_accepted": 0, "angle_from_the_leaving_atom": 102}, {"atoms": "B5–O11", "group": "OH", "length_ang": 1.41, "bond_order": 0.9, "charge": -0.77, "hydrogen_bonds_accepted": 1, "angle_from_the_leaving_atom": 101}]}, {"point": "the products' complex", "molecules": "BH₆N₃ + BH₃O₃ + 3 H₂O", "free_energy_at_25_C_kJ_per_mol": {"ωB97M-V": -7.6, "PBE0-D3(BJ)": -11.5, "r²SCAN-D4": -16.3, "LC-ωPBE-D3(BJ)": -5.9, "CCSD(T)": -2.6, "ωB97M-V in C-PCM": -6.0}, "energy_without_thermal_terms_by_ωB97M-V_kJ_per_mol": -59.4, "centre": "B5", "centre's_charge": 0.96, "centre's_neighbours": [{"atoms": "B5–N4", "group": "NH₂(B), which leaves", "length_ang": 4.721, "bond_order": 0, "charge": -0.84, "hydrogen_bonds_accepted": 1}, {"atoms": "B5–O6", "group": "OH", "length_ang": 1.371, "bond_order": 0.99, "charge": -0.75, "hydrogen_bonds_accepted": 1}, {"atoms": "B5–O7", "group": "OH", "length_ang": 1.381, "bond_order": 0.98, "charge": -0.76, "hydrogen_bonds_accepted": 0}, {"atoms": "B5–O9", "group": "OH", "length_ang": 1.366, "bond_order": 1.02, "charge": -0.77, "hydrogen_bonds_accepted": 0}]}], "barrier": {"at_25_C_kJ_per_mol": {"ωB97M-V": 90.8, "PBE0-D3(BJ)": 77.6, "r²SCAN-D4": 69.0, "LC-ωPBE-D3(BJ)": 81.9, "CCSD(T)": 101.3, "ωB97M-V in C-PCM": 96.0}, "range_over_the_methods_kJ_per_mol": 32.3, "that_range_as_percent_of_ωB97M-V's_barrier": 36, "by_ωB97M-V_it_runs": "from the separate reactants to saddle 2", "its_parts_by_ωB97M-V_kJ_per_mol": {"energy_in_a_vacuum": 33.9, "the_continuum": 11.8, "zero_point_energy": -4.9, "thermal_enthalpy": -6.0, "minus_T_times_entropy": 56.0}, "the_same_rise_by_the_structures'_B3LYP-D4_kJ_per_mol": 85.0}, "rates": [{"celsius": 25, "barrier_by_ωB97M-V_kJ_per_mol": 90.8, "log10_of_the_rate_per_second_in_pure_water": {"ωB97M-V": -3.1, "PBE0-D3(BJ)": -0.8, "r²SCAN-D4": 0.7, "LC-ωPBE-D3(BJ)": -1.5, "CCSD(T)": -5.0, "ωB97M-V in C-PCM": -4.0}}, {"celsius": 80, "barrier_by_ωB97M-V_kJ_per_mol": 101.5, "log10_of_the_rate_per_second_in_pure_water": {"ωB97M-V": -2.1, "PBE0-D3(BJ)": -0.2, "r²SCAN-D4": 1.1, "LC-ωPBE-D3(BJ)": -0.8, "CCSD(T)": -3.7, "ωB97M-V in C-PCM": -2.9}}, {"celsius": 160, "barrier_by_ωB97M-V_kJ_per_mol": 117.1, "log10_of_the_rate_per_second_in_pure_water": {"ωB97M-V": -1.2, "PBE0-D3(BJ)": 0.4, "r²SCAN-D4": 1.5, "LC-ωPBE-D3(BJ)": -0.1, "CCSD(T)": -2.4, "ωB97M-V in C-PCM": -1.8}}], "net_reaction": {"about": "That bond's reaction with the neutral reagent, between separate molecules in the continuum with no explicit water, each at 1 mol/L but for water, which is pure. Against eight measured equilibria, ωB97M-V's net reactions are 28 kJ/mol (109%) too favourable for the four in which HF replaces a borate's OH, and 6 (47%) off on average for the rest.", "smiles": "NB(N)NB(O)O + O >> NB(N)N + OB(O)O", "free_energy_at_25_C_kJ_per_mol": {"ωB97M-V": -36.5, "PBE0-D3(BJ)": -35.4, "r²SCAN-D4": -37.8, "LC-ωPBE-D3(BJ)": -36.9, "CCSD(T)": -33.6, "ωB97M-V in C-PCM": -40.1}, "energy_without_thermal_terms_by_ωB97M-V_kJ_per_mol": -14.1}, "other_saddles_or_held_points": {"about": "These are the structures' own B3LYP-D4 energies, with no thermal terms, above the reactants' complex. None is on the paths above.", "list": [{"between": ["the reactants' complex", "an adduct"], "is_a_saddle": true, "energy_kJ_per_mol": 66.0, "changing_bonds_ang": ["N–H 1.69", "B–O 1.58", "O–H 1.16", "O–H 1.03", "O–H 1.28"]}, {"between": ["intermediate 2", "an adduct"], "is_a_saddle": true, "energy_kJ_per_mol": 79.8, "changing_bonds_ang": ["N–H 1.22", "O–H 1.31"]}, {"between": ["the reactants' complex", "an adduct"], "is_a_saddle": true, "energy_kJ_per_mol": 83.1, "changing_bonds_ang": ["B–O 1.94"]}, {"between": ["intermediate 2", "an adduct"], "is_a_saddle": true, "energy_kJ_per_mol": 86.6, "changing_bonds_ang": ["O–H 1.21", "O–H 1.02", "O–H 1.52", "O–H 1.03", "O–H 1.22", "O–H 1.57"]}]}, "starts_in_the_search": 8604, "series": ["B–NHB(NH₂)₂, with NH₂ or OH on the centre, in which what changes is the number of OH groups on the centre", "B(OH)₂–NHB(NH₂)₂ with each etchant"], "structures_ang": {"the separate cluster": ["N 1.268 0.641 -1.154", "B 0.396 0.937 -0.065", "N 0.365 2.250 0.501", "N -0.483 -0.084 0.497", "B -0.671 -1.453 0.158", "O 0.046 -2.025 -0.876", "O -1.564 -2.276 0.825", "H 1.319 -0.276 -1.581", "H 1.886 1.332 -1.564", "H -0.236 2.506 1.276", "H 0.952 3.008 0.172", "H -1.058 0.241 1.272", "H -0.172 -2.960 -1.002", "H -2.047 -1.840 1.542"], "the reactants' complex": ["N -0.825 -0.871 -1.765", "B -0.989 -1.222 -0.381", "N -2.295 -1.143 0.218", "N 0.139 -1.559 0.462", "B 1.540 -1.583 0.206", "O 2.461 -2.060 1.115", "O 2.037 -1.088 -0.989", "O 0.643 1.629 2.042", "O -1.852 1.701 0.877", "O 1.924 1.820 -0.417", "O -0.604 2.024 -1.616", "H -1.625 -0.940 -2.388", "H 0.048 -1.091 -2.235", "H -3.127 -1.133 -0.367", "H -2.471 -1.581 1.119", "H -0.116 -1.830 1.410", "H 2.072 -2.417 1.927", "H 2.992 -1.231 -1.077", "H 0.739 2.410 2.607", "H -0.289 1.666 1.706", "H -2.099 0.756 0.753", "H -1.491 1.950 -0.007", "H 1.545 1.763 0.493", "H 0.313 2.090 -1.262", "H 2.043 0.889 -0.685", "H -0.712 1.051 -1.746"], "saddle 1": ["N 0.547 0.742 -2.528", "B 0.292 1.421 -1.263", "N -0.415 2.663 -1.278", "N 0.689 0.819 -0.021", "B 1.236 -0.508 0.263", "O 1.636 -0.670 1.629", "O 2.045 -1.085 -0.749", "O -0.211 -1.698 0.220", "O -1.210 -1.415 -2.309", "O -2.069 -0.721 1.963", "O -0.063 0.243 3.549", "H 0.476 1.292 -3.381", "H 1.354 0.123 -2.558", "H -0.688 3.155 -0.434", "H -0.683 3.138 -2.132", "H 0.395 1.324 0.811", "H 2.005 -1.545 1.815", "H 2.363 -1.966 -0.508", "H -0.622 -1.650 -0.683", "H -0.915 -1.383 0.845", "H -2.131 -1.113 -2.308", "H -0.665 -0.594 -2.483", "H -2.556 -1.399 2.455", "H -1.438 -0.328 2.617", "H 0.013 1.208 3.579", "H 0.615 -0.051 2.888"], "intermediate 1": ["N -0.783 1.977 -0.449", "B -0.165 1.351 0.708", "N -0.905 1.339 1.958", "N 1.068 0.647 0.600", "B 1.779 0.145 -0.607", "O 1.782 1.076 -1.705", "O 3.033 -0.469 -0.253", "O -1.995 -1.275 1.665", "O -1.565 -0.293 -1.877", "O 0.893 -1.171 -1.240", "O 0.120 -2.762 0.754", "H -1.511 2.669 -0.287", "H -0.159 2.263 -1.200", "H -1.623 2.043 2.113", "H -0.397 1.146 2.819", "H 1.371 0.189 1.457", "H 2.228 0.712 -2.482", "H 3.499 -0.807 -1.030", "H -2.661 -1.249 0.962", "H -1.688 -0.333 1.761", "H -1.706 -0.041 -2.802", "H -1.421 0.566 -1.389", "H 0.675 -1.808 -0.498", "H 0.000 -0.868 -1.573", "H -0.637 -2.235 1.122", "H 0.767 -2.811 1.474"], "saddle 2": ["N -2.117 -0.470 -1.570", "B -1.804 -1.018 -0.291", "N -2.783 -1.746 0.450", "N -0.470 -0.797 0.285", "B 0.810 -0.764 -0.601", "O 0.929 -1.935 -1.489", "O 2.031 -0.730 0.240", "O -0.678 1.457 1.522", "O 3.143 1.487 1.251", "O 0.974 2.544 0.136", "O 0.770 0.500 -1.402", "H -3.034 -0.544 -1.997", "H -1.457 0.102 -2.083", "H -3.732 -1.896 0.124", "H -2.587 -2.177 1.347", "H -0.312 -1.429 1.073", "H 0.101 -2.084 -1.966", "H 2.191 -1.581 0.670", "H -0.622 0.490 1.004", "H -1.572 1.803 1.372", "H 2.773 0.611 0.945", "H 3.112 1.457 2.219", "H 0.147 2.122 0.848", "H 0.936 1.811 -0.581", "H 1.831 2.337 0.611", "H 1.420 0.453 -2.117"], "intermediate 2": ["N 1.439 -0.885 -1.755", "B 1.755 0.099 -0.795", "N 2.954 0.842 -0.788", "N 0.738 0.369 0.297", "B -0.524 1.325 -0.116", "O -0.025 2.575 -0.654", "O -1.267 1.455 1.139", "O -1.335 0.656 -1.128", "O -0.337 -2.292 1.296", "O -1.795 -0.536 2.899", "O -1.956 -1.979 -0.947", "H 0.570 -1.407 -1.745", "H 2.056 -1.122 -2.525", "H 3.158 1.556 -0.097", "H 3.676 0.732 -1.492", "H 1.195 0.808 1.103", "H 0.482 3.072 0.003", "H -2.041 2.023 1.017", "H 0.362 -0.529 0.649", "H -0.982 0.800 -2.017", "H -0.856 -1.770 1.949", "H -0.906 -2.303 0.492", "H -1.604 0.221 2.286", "H -1.377 -0.295 3.739", "H -1.648 -2.397 -1.764", "H -1.732 -1.016 -1.046"], "saddle 3": ["N 0.179 -2.065 -0.510", "B 1.034 -0.961 -0.718", "N 1.314 -0.464 -2.047", "N 1.572 -0.228 0.440", "B 0.388 1.268 1.253", "O 1.174 1.595 2.377", "O 0.436 2.252 0.258", "O -0.452 -1.942 2.634", "O -0.741 1.437 -2.168", "O -2.614 0.319 -0.539", "O -0.792 0.547 1.524", "H -0.127 -2.346 0.417", "H -0.274 -2.562 -1.270", "H 1.151 -1.085 -2.837", "H 2.158 0.088 -2.189", "H 2.442 0.271 0.256", "H 0.999 1.002 3.121", "H -0.062 2.035 -0.555", "H -0.621 -1.038 2.274", "H -1.248 -2.161 3.141", "H -0.781 1.933 -2.999", "H -0.005 0.770 -2.264", "H -3.355 0.927 -0.399", "H -2.059 0.746 -1.234", "H 1.708 -0.813 1.264", "H -1.423 0.475 0.770"], "the products' complex": ["N 1.378 -0.028 -1.866", "B 1.419 0.830 -0.698", "N 1.733 0.296 0.579", "N 1.019 2.220 -0.840", "B -1.331 -0.910 1.800", "O -1.200 -1.723 0.704", "O -1.105 -1.523 3.017", "O 1.344 -2.901 0.463", "O -1.670 0.413 1.781", "O -1.746 1.835 -0.542", "O -1.413 -0.648 -1.733", "H 1.492 0.396 -2.784", "H 1.140 2.660 -1.750", "H 1.618 0.833 1.432", "H 1.828 -0.704 0.734", "H 1.281 2.865 -0.096", "H -1.333 -1.296 -0.188", "H -1.202 -0.914 3.764", "H 1.441 -3.576 1.151", "H 1.849 -0.929 -1.821", "H -1.742 0.857 0.901", "H -1.744 0.242 -1.490", "H 0.432 -2.555 0.581", "H -0.787 2.090 -0.664", "H -0.442 -0.491 -1.868", "H -2.258 2.658 -0.566"]}, "run_times": ["search by a learned potential (OrbMol-v2) plus a model of solvation (26 atoms): 770 s on 32 vCPUs (AMD EPYC).", "convergence of saddles, with the descents to their ends, by B3LYP-D4 in C-PCM water, in PySCF, 9 runs (26 atoms): 276 to 765 s each on 8 vCPUs (AMD EPYC, Intel Xeon).", "relaxation of the lowest candidates by B3LYP-D4 in C-PCM water, in PySCF, 4 runs (26 atoms): 254 to 422 s each on 8 vCPUs (AMD EPYC, Intel Xeon).", "vibrations by B3LYP-D4 in C-PCM water, in PySCF, 7 runs (26 atoms): 554 to 775 s each on 16 vCPUs (AMD EPYC).", "def2-TZVPD single points in PySCF, in four functionals in SMD water, and in ωB97M-V also in C-PCM and a vacuum, 18 runs (3 to 26 atoms): 18 to 842 s each on 4 vCPUs (AMD EPYC, Intel Xeon).", "search by a learned potential (OrbMol-v2) plus a model of solvation, 2 runs (12 to 14 atoms): 186 to 287 s each on 16 vCPUs (AMD EPYC).", "relaxation of the lowest candidates by B3LYP-D4 in C-PCM water, in PySCF, 5 runs (3 to 14 atoms): 17 to 133 s each on 4 vCPUs (AMD EPYC, Intel Xeon).", "vibrations by B3LYP-D4 in C-PCM water, in PySCF, 5 runs (3 to 14 atoms): 7 to 252 s each on 4 vCPUs (AMD EPYC, Intel Xeon).", "search by a learned potential (OrbMol-v2) plus a model of solvation, 3 runs (3 to 10 atoms): 10 to 273 s each on 4 vCPUs (AMD EPYC)."]}